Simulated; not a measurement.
{"molecule": "RuHCl3", "what": "The cross section and rate for the ionisation of trichlorohydridoruthenium by electrons, with its polarisability, in the gas", "formula": "HCl3Ru", "about": "Each species is calculated as one molecule in vacuum, in its lowest form found. Molecules are chosen to fill series, and some have never been made.", "series": ["The ions of MHCl3, in the gas", "The ions of RuCl3X, in the gas", "The ions of RuH₄₋ₙClₙ, in the gas", "The ions of RuHClₙ, in the gas"], "method": {"structure": "The lowest form found of the neutral, a singlet, from starts that the learned potential OrbMol-v2 proposed. It was relaxed in ωB97X-D3(BJ), in PySCF.", "cross_section": "The binary-encounter-Bethe (BEB) model of Kim and Rudd (Phys. Rev. A 50, 3954), a formula with no fitted constant, on the binding and kinetic energies of Hartree–Fock orbitals from PySCF 2.15.1. Those are in def2-TZVP. The level with the largest share (80%) of the orbital that ωB97X-D3(BJ)'s ion lacks is moved to ωB97M-V's vertical ionisation energy, as is any that lies above that, and the others keep Hartree–Fock's energies, which are often too deep. The rates depend strongly on those levels, so they're rougher than the peak. It's the total over all the ions that a collision gives, but leaves out excitation followed by autoionisation. Orbitals of like energies are listed together. Atoms beyond Ne have that basis uncontracted, and SBKJC core potentials, after Huo and Kim (Chem. Phys. Lett. 319, 576). Ionisation from those cores is left out.", "on_G₀W₀'s_levels": "The same sum, on ωB97X-D3(BJ)'s orbitals in that basis, with their binding energies from PySCF's G₀W₀ (density-fitted, by analytic continuation), and with no level moved. Each estimates a band of the photoelectron spectrum, without spin–orbit coupling, though beyond about 20 eV a real band often breaks up into satellites. Levels that DFT puts deeper than 40 eV only keep DFT's energies, and are marked so. A level's make-up is Löwdin's, in the free atoms' orbitals.", "dipole_and_polarisability": "ωB97M-V without its VV10 term, in PySCF, with all electrons in x2c-TZVPPall and diffuse functions. The polarisability is the electronic part alone, from the dipole in small static fields."}, "checks_against_measurements": ["On 1 measured peak cross section of a transition metal's compound, BEB on Hartree–Fock's levels is off by 0.30 Å² (2.0%), but that is too few to judge. BEB on G₀W₀'s levels is off by 9.7%.", "The rates, and the cross sections away from the peak, aren't checked.", "On 23 measured first photoelectron bands of transition metals' compounds (mostly closed shells), G₀W₀ is off by a mean of 0.25 eV (2.6%) and at most 0.7 eV, which passes the limit of 5% that was set beforehand. Their deeper levels aren't checked.", "On 16 measured polarisabilities (of hydrides, halides, three metallocenes and OsO4), ωB97M-V is off by a mean of 0.31 Å³ (3.6%), which passes the limit of 6% that was set beforehand, as do its trends. It had no case like this one, so this counts as unchecked."], "doubts": ["Some of these results are doubtful; see the notes after them."], "vertical_ionisation_energy_eV": {"ωB97M-V": 9.71, "PBE0-D3(BJ)": 9.42, "r²SCAN-D4": 9.11, "B2GP-PLYP-D3(BJ)": 9.31, "CCSD(T)": 9.49}, "Hartree–Fock_orbitals_[binding_eV,kinetic_eV,electrons]": [[11.8, 43.2, 4, "moved to the ionisation energy"], [12.8, 24.0, 2], [13.6, 23.3, 6], [14.5, 24.0, 2], [15.4, 35.4, 4], [15.8, 38.3, 2], [16.5, 51.0, 4], [29.9, 16.2, 6], [64.0, 60.2, 6], [91.5, 37.5, 2]], "BEB_cross_section_Å²": {"10 eV": 0.0658, "12 eV": 0.549, "15 eV": 1.74, "20 eV": 5.06, "30 eV": 9.56, "50 eV": 13.3, "70 eV": 14.0, "100 eV": 13.7, "200 eV": 10.9, "500 eV": 6.39, "1000 eV": 3.87}, "its_peak": {"eV": 74, "Å²": 14.0}, "BEB_rate_coefficient_for_Maxwellian_electrons_m³_per_s": {"kT = 2 eV": {"value": 3.1e-16, "with_the_methods'_highest_and_lowest_ionisation_energies": [3.1e-16, 4.3e-16]}, "kT = 3 eV": {"value": 2.6e-15, "with_the_methods'_highest_and_lowest_ionisation_energies": [2.6e-15, 3.2e-15]}, "kT = 5 eV": {"value": 1.8e-14, "with_the_methods'_highest_and_lowest_ionisation_energies": [1.8e-14, 2e-14]}, "kT = 10 eV": {"value": 9.6e-14, "with_the_methods'_highest_and_lowest_ionisation_energies": [9.6e-14, 1e-13]}}, "on_G₀W₀'s_levels": {"G₀W₀_levels_[binding_eV,kinetic_eV,electrons,make-up]": [[9.8, 53.7, 4, "50% Ru 4d, 50% Cl 3p"], [11.9, 24.5, 2, "100% Cl 3p"], [12.6, 23.8, 6, "96% Cl 3p"], [13.3, 26.2, 2, "39% H 1s, 37% Cl 3p"], [13.4, 39.1, 4, "52% Cl 3p, 47% Ru 4d"], [14.4, 37.0, 6, "56% Cl 3p, 37% Ru 4d"], [25.3, 16.4, 6, "91% Cl 3s"], [55.1, 60.2, 2, "99% Ru 4p", "DFT's"], [56.2, 60.3, 4, "99% Ru 4p", "DFT's"], [79.3, 37.5, 2, "97% Ru 4s", "DFT's"]], "BEB_cross_section_Å²": {"10 eV": 0.0387, "12 eV": 0.453, "15 eV": 2.37, "20 eV": 6.36, "30 eV": 11.4, "50 eV": 15.3, "70 eV": 16.0, "100 eV": 15.5, "200 eV": 12.2, "500 eV": 7.12, "1000 eV": 4.3}, "its_peak": {"eV": 72, "Å²": 16.1}, "BEB_rate_coefficient_for_Maxwellian_electrons_m³_per_s": {"kT = 2 eV": 3.6e-16, "kT = 3 eV": 3.2e-15, "kT = 5 eV": 2.2e-14, "kT = 10 eV": 1.1e-13}, "agreement": "Its first level, at 9.79 eV, is 1% above ωB97M-V's vertical ionisation energy without its spin–orbit shift. Its peak is 14% above that on Hartree–Fock's levels, and its rate at kT = 3 eV is 22% above theirs."}, "in_ωB97M-V": {"dipole_moment_D": 0.06, "mean_polarisability_Å³": 12.8}, "atoms_in_ωB97X-D3(BJ)_Å": "Ru 0.000 0.000 0.000; H 0.363 -1.470 0.084; Cl 0.210 0.216 -2.135; Cl 1.581 0.747 1.262; Cl -1.985 -0.158 0.826", "notes_on_the_results": {"doubts": ["The methods disagree on the spin of RuHCl3: the triplet is lower in PBE0-D3(BJ) and r²SCAN-D4, by up to 0.04 eV. The relaxed RuHCl3 is taken as the singlet in every method."]}, "run_times": ["ωB97X-D3(BJ) relaxations of a neutral species, with its vibrations, and its single points in four functionals and with spin–orbit coupling, and its ions at that structure, its Hartree–Fock orbitals and its dipole in small fields, in PySCF (5 atoms): 1,248 s on 4 vCPUs (Intel Xeon).", "ωB97X-D3(BJ) single points of a neutral and its cation, with the neutral's Hartree–Fock orbitals and G0W0 levels, in PySCF (5 atoms): 76 s on 4 vCPUs (Intel Xeon)."]}